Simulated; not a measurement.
{"formula": "Ti4Rh5Al", "space_group": "P4/mmm", "property": "magnetic moments under pressure", "method": {"name": "r²SCAN, from cells of slightly less and more volume with the shape and atoms relaxed, at 0 K", "program": "dft", "known_error": "In our tests of r²SCAN on three strongly magnetic metals, the net moment's fall with pressure was within 12% of the measured one in two of them, but three times too small in YFe₂, and in 29 crystals whose d ln m/d ln V was 1 or more, another meta-GGA found no magnetic order in half, and typically differed by a factor of two in the rest."}, "caution": "The crystal's structure or ground state is in some doubt; see the notes after the results.", "structure": {"cell": {"a": 2.947, "c": 16.608}, "sites": [["Ti", "2g", 0, 0, 0.1024], ["Ti", "2g", 0, 0, 0.3065], ["Rh", "1c", 0.5, 0.5, 0], ["Rh", "2h", 0.5, 0.5, 0.2051], ["Rh", "2h", 0.5, 0.5, 0.4067], ["Al", "1b", 0, 0, 0.5]], "relaxed_in": "r²SCAN", "starting_structure": "a calculated one from the Alexandria database"}, "values": {"log_moment_slope_with_log_volume": 7.14, "hydrostatic_bulk_modulus_GPa": 205}, "ground_state": {"method": "r²SCAN", "program": "dft", "energy_above_hull_meV_per_atom": 43, "magnetic_order": "antiferromagnetic", "kind_of_order_is_decided_in_this_method": false}, "notes_on_the_results": {"notes": ["With 2% less and more volume (steps of 0.02 in ln V), and the shape and atoms relaxed, in the same magnetic order, the pressure changes by +4.29 and −3.89 GPa, which is a bulk modulus of 205 GPa. Each 1% of volume changes a by 0.35% and c by 0.31%.", "The integral of the spin density's size, which is 0.10 μB per atom, changes by −13.22% when squeezed and by +15.36% when stretched, so d ln m/d ln V is 7.14.", "The remaining notes are on the crystal's structure and ground state.", "The magnetic order is undecided, since the lowest states are too close to rank with confidence. DFT often gives a metal weak moments that the real one lacks, so this one's may not be real."]}, "run_times": {"this_property": ["r²SCAN relaxation in a fixed cell, 7 runs (10 atoms, 576 k-points, spin-polarised): from 28 s (2 steps) to 2.5 min (6 steps) on 16 vCPUs, summing to 8.6 min."]}}